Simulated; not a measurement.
{"formula": "CdGa2S4", "space_group": "I-4", "property": "elastic stiffness", "method": {"name": "r²SCAN, from the stresses under strains of about 1% with the atoms relaxed, at 0 K", "program": "dft", "known_error": "In our tests of r²SCAN on semiconductors and insulators without moments, the bulk modulus was typically 6% from the measured one (167 crystals), and the shear modulus 4%, mostly too high (57)."}, "notes": ["The constants are the independent ones, in Voigt's notation, with x along a and y in the plane of a and b.", "The first three moduli are a polycrystal's, as Hill's means of Reuss's and Voigt's bounds, and they give the sound speeds and the Debye temperature. The hydrostatic bulk modulus is a single crystal's, in the limit of zero pressure. The minimum conductivity is Cahill's estimate of what vibrations alone would carry in the same solid fully disordered, at high temperature, and isn't the crystal's.", "An elastically stable crystal can still have unstable vibrations.", "The remaining notes are on the crystal's structure and ground state.", "The gap in r²SCAN is typically 20 to 30% too narrow, by our tests."], "caution": "The crystal's structure or ground state is in some doubt; see the notes after the results.", "values": {"bulk_modulus_GPa": 43.6, "shear_modulus_GPa": 23.2, "young_modulus_GPa": 59.2, "poisson_ratio": 0.27, "elastically_stable": true, "elastic_constants_GPa": {"C11": 63.7, "C12": 28.7, "C13": 37.0, "C33": 60.0, "C44": 35.1, "C66": 30.3, "C16": 2.1}, "density_g_per_cm3": 3.95, "hydrostatic_bulk_modulus_GPa": 43.5, "bulk_modulus_bounds_GPa": [43.5, 43.6], "shear_modulus_bounds_GPa": [20.7, 25.7], "universal_anisotropy_index": 1.2, "bulk_over_shear_modulus": 1.88, "young_moduli_along_x_y_z_GPa": [39.8, 39.8, 30.4], "linear_compressibilities_along_x_y_z_per_TPa": [8.2, 8.2, 6.56], "longitudinal_sound_speed_km_per_s": 4.35, "transverse_sound_speed_km_per_s": 2.43, "mean_sound_speed_km_per_s": 2.7, "debye_temperature_K": 283, "minimum_lattice_thermal_conductivity_W_per_m_K": 0.64}, "measured": ["Measured on CdGa2S4 (phase not stated): Debye temperature 373 K (80 K, calorimetric, effective value from heat capacity at the stated temperature).", "Measured on CdGa2S4 (phase not stated): Debye temperature 394 K (100 K, calorimetric, effective value from heat capacity at the stated temperature).", "Measured: density 4.03 g/cm³ (defect chalcopyrite)."], "structure": {"cell": {"a": 5.6, "c": 10.198}, "sites": [["Cd", "2a", 0, 0, 0], ["Ga", "2b", 0, 0, 0.5], ["Ga", "2c", 0, 0.5, 0.25], ["S", "8g", 0.2332, 0.2271, 0.6354]], "relaxed_in": "r²SCAN", "starting_structure": "a measured one from the Crystallography Open Database"}, "ground_state": {"method": "r²SCAN", "program": "dft", "energy_above_hull_meV_per_atom": 0, "magnetic_order": "none"}, "notes_on_the_results": {"notes": ["The remaining notes are on the crystal's structure and ground state.", "Learned potentials relaxed some other structures of this formula and put them higher, and DFT didn't calculate them, so one may still be lower."]}, "run_times": {"this_property": ["r²SCAN relaxation in a fixed cell for the elastic constants, 5 runs (7 atoms, 128 k-points): from 12 s (1 step) to 67 s (5 steps) on 4 vCPUs, summing to 2.8 min."]}}